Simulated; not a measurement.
{"formula": "Na4YbSi2Te6", "space_group": "C2", "property": "orbital make-up of the electronic states", "method": {"name": "r²SCAN+rVV10, with Löwdin's projections of the states", "program": "our DFT code", "known_error": "In our tests on 61 crystals, our DFT code and VASP agreed within 0.05 eV on a centre and 1 point on a share nine times in ten, but another choice of orbitals often changes a share by 10 to 60% of itself, and typically moves a centre by 0.1 eV, or by 0.3 for an early metal's d and 0.7 for a metal's p."}, "notes": ["Our DFT code projects the states on free atoms' orbitals, made orthogonal by Löwdin's method, and our own script averages over energy, so counts and shares are approximate.", "A shell's centre is the mean energy of the middle 80% of its filled states, over all its element's atoms, and its marks are the means around their 10% and 90% points. Its count includes its share of the bonds, so a formally empty shell has one too.", "Energies are from the valence-band top, and states are counted down to −12 eV, or −17 for Yb 5d, Si 3p, Te 5s and Te 5p. A shell may have gaps between its marks, so its centre is a mean and needn't be a level. Weight in a distant band can pull a mark far out, and the centre too.", "The shares of the highest filled and the lowest empty state are means over any states that are degenerate with them. Those within 0.3 eV can differ, since a flatter band nearby can outweigh that state.", "The rest of the states lies in shells that aren't named, such as most elements' outer s, or in no orbital, as between the atoms. At the lowest empty state it is so large that the named shells are a poor description. Most metals' empty p shells aren't projected on, so their neighbours' counts and shares take in part of that weight.", "The d shell of Yb is wide enough to take in part of the neighbours' states, so its weight in the filled states can be too high.", "These states are calculated without spin–orbit coupling, which would split Te 5p and Yb 4f, and could mix or swap the make-up of the band edges.", "The remaining notes are on the crystal's structure and ground state.", "r²SCAN binds trivalent Yb too weakly, by about 0.6 eV for each Yb atom beyond its usual error, and divalent YbCl₂ by 0.4, in our tests against measurement.", "r²SCAN puts ytterbium's filled 4f states too high, so the real gap may be much wider than r²SCAN's.", "The ground state's two gaps alone don't show whether spin–orbit coupling has inverted the bands.", "With spin–orbit coupling a gap in r²SCAN+rVV10 is usually too narrow, unless the bands are inverted, so it needn't be nearer the real one than the gap without."], "values": {"filled_shells": {"Yb 5d": {"electrons_per_atom": 1.6, "centre_eV": null, "lower_mark_eV": null, "upper_mark_eV": -2.3}, "Yb 4f": {"electrons_per_atom": 13.9, "centre_eV": -0.02, "lower_mark_eV": -0.1, "upper_mark_eV": 0.0}, "Si 3p": {"electrons_per_atom": 2.5, "centre_eV": null, "lower_mark_eV": null, "upper_mark_eV": -3.1}, "Te 5s": {"electrons_per_atom": 1.7, "centre_eV": -12.0, "lower_mark_eV": -13.2, "upper_mark_eV": -8.6}, "Te 5p": {"electrons_per_atom": 4.7, "centre_eV": -3.34, "lower_mark_eV": -5.5, "upper_mark_eV": -2.2}}, "shares_within_0.3_eV_of_the_valence_band_top_percent": {"Yb 4f": 98, "Te 5p": 1}, "shares_within_0.3_eV_of_the_conduction_band_bottom_percent": {"Te 5p": 29, "Yb 5d": 15, "Si 3p": 14, "Yb 4f": 4, "Te 5s": 2, "the rest": 35}, "shares_of_the_highest_filled_state_percent": {"Yb 4f": 98, "Te 5p": 2}, "shares_of_the_lowest_empty_state_percent": {"Te 5p": 27, "Yb 4f": 12, "Si 3p": 8, "Yb 5d": 7, "Te 5s": 3, "the rest": 42}}, "structure": {"cell": {"a": 7.52, "b": 13.005, "c": 8.313, "beta": 107.5}, "sites": [["Na", "2a", 0, 0, 0], ["Na", "2a", 0, 0.3244, 0], ["Na", "2a", 0, 0.6612, 0], ["Na", "2b", 0, 0.1619, 0.5], ["Yb", "2b", 0, 0.4944, 0.5], ["Si", "4c", 0.0486, 0.8289, 0.6477], ["Te", "4c", 0.2321, 0.6656, 0.7403], ["Te", "4c", 0.2399, 0.8337, 0.2585], ["Te", "4c", 0.2481, 0.9862, 0.7414]], "relaxed_in": "r²SCAN+rVV10", "starting_structure": "a guess, made by putting other elements into another crystal's structure, and relaxing or resizing it with learned potentials"}, "ground_state": {"method": "r²SCAN+rVV10", "program": "our DFT code", "energy_above_hull_meV_per_atom": 0, "magnetic_order": "none"}, "notes_on_the_results": {"notes": ["Part of Yb 5d lies far down, among the s bands, which pull its lower mark down to −12.4 eV, and can pull its centre too, which comes out at −5.44 eV, so neither is given as a value.", "Part of Si 3p lies far down, among the s bands, which pull its lower mark down to −12.1 eV, and can pull its centre too, which comes out at −6.02 eV, so neither is given as a value."]}, "run_times": {"this_property": ["Our DFT code, r²SCAN+rVV10 single point with density of states (13 atoms, 100 k-points, 567-point k-mesh for the density of states): 52 s on 16 vCPUs (AMD EPYC)."]}}